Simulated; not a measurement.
{"title": "A matched pair for the selective deposition of Ru: Ru(tmm)(CO)₃, with aniline as the inhibitor, on Ru(0001) and on nitrided HfO₂", "precursor": "Ru(tmm)(CO)₃ [tricarbonyl(trimethylenemethane)ruthenium]", "inhibitor": "aniline", "co-reactant": "H₂ [hydrogen]", "series": ["Selective deposition: Ru(tmm)(CO)₃ [tricarbonyl(trimethylenemethane)ruthenium], after aniline, on two surfaces. The first is bare Ru(0001), and the second is each member in turn"], "method": "Plane-wave PAW DFT, on periodic slabs. Learned potentials quenched any glass and proposed the poses and paths, and r²SCAN+rVV10 refined the lowest, so it gives the structures, bond lengths and charges. The other functionals' energies are single points on those structures, with hybrids only where the slab has a gap. A lower pose or path may exist, and only a few sorts of first reaction were searched. On a layer those were up to three sorts at what is left of the surface, and one attack on the inhibitor.", "known_errors": "Such calculations failed our test of whether they predict a measured selectivity. A kinetic rule, which we fixed beforehand, turned their energies into a call of growth on one surface, on the other, or with no selectivity. It was right for 22 of 50 published cases (44%), where always saying “no selectivity” is right for 25. Of the 25 selective cases it got 6 and had 3 backwards, and it called 9 of the other 25 selective. Where all the functionals agreed it was right for 19 of 38. On 24 further cases it got 11, as does that same guess. This tests the slabs, the energies and that rule together, and says nothing of any one energy's accuracy. The simpler comparisons of rates that are given here weren't tested themselves, and neither they nor the methods' agreement should be read as a forecast of whether or where a film grows. Each surface is one small, ideal patch, which is taken to stay as it is. A rate is that of the most reactive site that was found, however scarce, so a face with few such sites can seem as reactive as one with many. Steps, grain boundaries, dirt, later reactions, the precursor's decomposition in the gas and the growth of nuclei are left out, so a ratio of first steps' rates isn't a film's selectivity. This method's transition states missed our check against measurements: r²SCAN+rVV10 put 18 of 19, mostly of small molecules on silicon and metals, lower against the gas than experiments do, and was off by 0.38 eV on average (76% of their mean size, or 3.7 decades in a rate at 250 °C), and rev-vdW-DF2 by 0.30 eV (59%). A second check judged r²SCAN+rVV10's mean errors by pass marks that we fixed beforehand. Its measurements are mostly of small molecules, and its desorptions mostly of weakly bound ones, near 200 K. The 55 free-energy barriers to desorption from metals were 22% off, mostly too high, which passes, but is no better than guessing one value for all (rev-vdW-DF2 was 30% off, mostly too low, and misses). Without Au and Ag r²SCAN+rVV10's error is 32%, which would miss. The 31 on bare oxides and graphite were 18% off, which passes (rev-vdW-DF2 was 29% off, and misses). The 20 prefactors of desorption were 1.5 decades off, mostly too high, which only just passes, but is no better than guessing one value for all. The 16 free-energy barriers to a first reaction on metals were 26% off, mostly too low, which misses (rev-vdW-DF2 was 26% off, mostly too low, and misses). The 14 free-energy barriers to a layer's decomposition on metals were 51% off, mostly too high, which misses, and is no better than guessing one value for all (rev-vdW-DF2 was 50% off, and misses). The worst was four times too high, in a perfect layer that left its fragments no free site, and 3 more layers gave no value. The 10 chances that a precursor reacts at a collision were 4.2 decades off, too high in 8, which misses, and is no better than guessing one value for all (rev-vdW-DF2 was 4.0 decades off, too high in 8, and misses). About half of those references are our estimates from the dose that saturates a face, whereas the calculation is for its best site. The 12 chances that H₂ or CH₄ reacts at a collision with a metal were 1.6 decades off, too high in 12, which passes (rev-vdW-DF2 was 1.0 decades off, too high in 10, and passes). The 43 full layers' densities were 27% off, which misses. On metals the outcome was right for 42 of 43 molecules that react on heating, and 18 of 27 that leave whole, which misses. Another 5 of its slowest cases hadn't ended. No rate was checked for a precursor of Mo, Ru or Hf, on a native oxide, or for any precursor on a layer. The nitrided HfO₂ slab isn't in its lowest form. The values here count from the slab as it was prepared, unless they say otherwise. We didn't test whether a state has taken a lower form.", "definitions": "Energies are electronic ones, in eV, with no zero-point term. A binding energy, a top and a reaction energy count from the surface and the molecule apart, and are negative where they lie lower. A reaction's top is its highest saddle, or what stands in for one, and its products may lie higher still. Its barrier is that top above the whole molecule's bound state, as it's given. No barrier was searched between that state and the gas or a path's start, so the desorption barrier is taken as the binding's size. A reaction's values are those of the site where its path was followed, and its product may lie lower at another. A table of the fastest reaction's rates takes each method's own fastest at each temperature. But on a layer each reaction's way in from the gas was followed too, and gives the top where it's the harder step. A layer's loss counts from the intact layer, with any co-reactant apart. It's that of one of the better-held molecules, so a weaker one may go sooner, and the last ones later. A method that has no value for it is given r²SCAN+rVV10's in the fates. Those and the uptakes are a freshly dosed layer's, before any co-reactant. A star marks what is bound to the surface, and ·H a molecule or ligand that has taken up a hydrogen.", "rates": {"about": "Rates are by transition-state theory, from each named method's energies on r²SCAN+rVV10's structures, with a value for each temperature. The spread is the range of the methods' logarithms. rev-vdW-DF2 and optB88-vdW are close kin, so their agreement shows little. Gases are ideal, with their translation, rigid rotation, symmetry number and spin. Calculated vibrations are r²SCAN+rVV10's harmonic ones, of the whole molecule and of the surface's light atoms that it engages. A small imaginary one counts as real, and any under 50 cm⁻¹ is raised to that. Estimated vibrations come from a rule of ours, which turns a gas's rigid motions into soft vibrations and is fitted to calculated ones, so their prefactors are only typical ones. On 919 calculated states, most of them outside that fit, it misses the free energy's thermal part by 12% on average (about 13-fold in a rate at 280 °C), and by far more with bulky ligands, so it's shifted to match a like calculated state where there is one. For a bulky precursor that is bonded or reacting on an insulator's layer, that shift instead comes from fits of ours to how tightly its structure is held, made on about 4,000 calculated states. With each face left out in turn, they miss those states' thermal part by 5% on average (about threefold in a rate at 250 °C). They're less sure in the most crowded states, and at a top that is no saddle. On a conductor's layer the same fits are used, and are less sure, since they were made on insulators. They're corrected there by half of their mean miss on the clean face, for that precursor or else for others. Every site is taken to cover 0.2 nm², to match the calculated one, to ignore its neighbours and to trap each molecule that strikes it while it's empty. Desorption follows from that by detailed balance. “At once” marks a constant over kT/h, about 10¹³ s⁻¹, where this theory fails and no spread is given. A reaction's rate is how fast an unreacted site is converted for good, if that were its only reaction. A product can fall back until its by-product leaves, or until a further step uses it up, which is assumed to take a second. Only the time that a site spends unreacted is counted, so a rate can exceed that step's. A layer's group that leaves as a molecule counts as lost only once it's in the gas. An H atom that splits off an arriving molecule on a metal is assumed not to return. The rate includes the wait for a molecule, so it can't exceed the collisions, and methods that all reach that limit may still differ on the barrier. Tunnelling, other conformers and a weakly bound molecule's free gliding are left out, so the spread isn't the whole error. These are single steps on an ideal face, and not rates of growth.", "celsius": [150, 250, 350], "pressures_Pa": {"precursor": 10, "inhibitor": 100, "co-reactant": 100}}, "surfaces": {"Ru(0001)": {"is": "bare Ru(0001)", "work_function_eV": {"r²SCAN+rVV10": 5.15}}, "nitrided HfO₂": {"is": "aminated monoclinic HfO₂(001), with 3.8 bridging NH₂ and 3.8 bridging OH per nm²", "slab's_band_edges_from_the_vacuum_eV": {"r²SCAN+rVV10": {"highest_filled": -6.02, "lowest_empty": -1.75}, "HSE06-D3(BJ)": {"highest_filled": -6.7, "lowest_empty": -1.33}}}}, "precursor_on_the_clean_surfaces": {"Ru(0001)": {"doubts": ["Some of these results are doubtful; see the notes after them."], "whole_molecule": {"held_by": "10 bonds between its C and the face's Ru, 3 bonds between its Ru and the face's Ru and 1 bond between its O and the face's Ru", "shortest_distances_Å": {"its C to the face's Ru": 2.0, "its Ru to the face's Ru": 2.66, "its O to the face's Ru": 2.19}, "its_most_stretched_bond": "Ru–C, by 61%", "bader_charge_of_the_bound_molecule_e": -1.39, "binding_energy_eV": {"r²SCAN+rVV10": -4.17, "rev-vdW-DF2": -3.54, "optB88-vdW": -3.2, "spread": "0.97 eV (23%)"}, "vibrations": "calculated", "desorption": {"log10_prefactor_per_second_at_250_C": 18.9, "log10_rate_constant_per_second": {"r²SCAN+rVV10": [-32.3, -22.5, -15.8], "rev-vdW-DF2": [-24.7, -16.3, -10.7], "optB88-vdW": [-20.7, -13.1, -8.0], "spread": [11.6, 9.4, 7.8]}}}, "fastest_reaction_by_r²SCAN+rVV10_at_250_C": {"equation": "Ru(tmm)(CO)₃ → C₇H₅O₃Ru* + H*, by C–H scission", "doubts": ["Its top is the highest structure on the lowest way through all that DFT's search calculated, and may be no true saddle.", "Some of these results are doubtful; see the notes after them."], "sort": "scission of one of its C–H bonds", "lengths_at_its_top_Å": {"C–H, parting": 1.57}, "bader_charge_of_the_gas's_atoms_at_its_end_e": -1.74, "reaction_energy_eV": {"r²SCAN+rVV10": -4.55, "rev-vdW-DF2": -3.88, "optB88-vdW": -3.49, "spread": "1.06 eV (23%)"}, "vibrations": "calculated", "log10_prefactor_per_second_at_250_C": 13.1, "notes_on_the_results": {"doubts": ["An approximate top stands in for its transition state, so its rate is rough."]}}, "other_reactions": [{"equation": "Ru(tmm)(CO)₃ → Ru(tmm)(CO)₂* + CO*", "doubts": ["Some of these results are doubtful; see the notes after them."], "r²SCAN+rVV10": {"reaction_energy_eV": -4.26}, "notes_on_the_results": {"doubts": ["At 250 °C its product mostly falls back.", "Its top has no imaginary vibration among the atoms that were moved, so it's very flat, or needs more of the face to move.", "Its reaction energy is that of a lower form of the product, to which no way was calculated."]}}], "notes_on_the_results": {"doubts": ["The bound molecule has a bond far longer than in the gas (Ru–C, by 61%), so it's only loosely called whole. Its binding, and the barriers that count from it, are those of a molecule that has already opened or partly come apart."]}}, "nitrided HfO₂": {"cell": "1.06 nm², 128 atoms before the gas, 1×1 k-points and 540 eV", "doubts": ["Some of these results are doubtful; see the notes after them."], "whole_molecule": {"held_by": "no bond or hydrogen bond, going by distances", "shortest_distances_Å": {"its O to the face's Hf": 2.98}, "bader_charge_of_the_bound_molecule_e": -0.02, "binding_energy_eV": {"r²SCAN+rVV10": -0.68, "rev-vdW-DF2": -0.47, "optB88-vdW": -0.7, "HSE06-D3(BJ)": -0.74, "ωB97M-V": -0.74, "spread": "0.27 eV (40%)"}, "vibrations": "calculated", "desorption": {"log10_prefactor_per_second_at_250_C": 17.3, "log10_rate_constant_per_second": {"r²SCAN+rVV10": [10.5, 11.8, 12.7], "rev-vdW-DF2": ["at once", "at once", "at once"], "optB88-vdW": [10.3, 11.6, 12.5], "HSE06-D3(BJ)": [9.8, 11.2, 12.2], "ωB97M-V": [9.8, 11.2, 12.2]}}}, "fastest_reaction_by_r²SCAN+rVV10_at_250_C": {"equation": "Ru(tmm)(CO)₃ → Ru(tmm)(CO)₂* + CO", "sort": "loss of its CO to the gas", "lengths_at_its_top_Å": {"Ru–C, parting": 2.89, "Ru–O, forming": 3.01}, "reaction_energy_with_the_by_product_in_the_gas_eV": {"r²SCAN+rVV10": 0.85, "rev-vdW-DF2": 1.04, "optB88-vdW": 0.79, "HSE06-D3(BJ)": 0.68, "ωB97M-V": 0.52, "spread": "0.52 eV (61%)"}, "the_same_with_the_product_settled_to_a_lower_form_which_the_rates_do_not_use_eV": {"r²SCAN+rVV10": 0.73, "rev-vdW-DF2": 0.92, "optB88-vdW": 0.68, "HSE06-D3(BJ)": 0.56, "ωB97M-V": 0.47, "spread": "0.45 eV (62%)"}, "desorption_barrier_of_the_by_product_eV": {"r²SCAN+rVV10": 0.41, "rev-vdW-DF2": 0.29, "optB88-vdW": 0.34, "HSE06-D3(BJ)": 0.27, "ωB97M-V": 0.27, "spread": "0.14 eV (34%)"}, "vibrations": "calculated", "log10_prefactor_per_second_at_250_C": 13.7, "notes_on_the_results": {"doubts": ["A path with a saddle 0.24 eV lower was passed over, for its poorer product or its other stages."]}}, "other_reactions": [{"equation": "N–H* + Ru(tmm)(CO)₃ → N–Ru(CO)₃(tmm·H)*", "doubts": ["Some of these results are doubtful; see the notes after them."], "r²SCAN+rVV10": {"reaction_energy_eV": -0.22}, "notes_on_the_results": {"doubts": ["At 250 °C its product mostly falls back.", "Its reaction energy is that of a lower form of the product, to which no way was calculated."]}}, {"equation": "O–H* + Ru(tmm)(CO)₃ → O–Ru(CO)₃(tmm·H)*", "doubts": ["Some of these results are doubtful; see the notes after them."], "r²SCAN+rVV10": {"reaction_energy_eV": -0.63}, "notes_on_the_results": {"doubts": ["Another proposed path, which might be lower, came to nothing in DFT.", "On its path the molecule comes near its periodic image, so the values include that contact.", "A path with a saddle 0.23 eV lower was passed over, for its poorer product or its other stages."]}}], "notes_on_the_results": {"doubts": ["The search for poses also met a reacted state (Ru(tmm)(CO)₃ → RuC₇H₆O₃(NH₂)*, with what it took from the face in brackets) at about -0.9 eV in r²SCAN+rVV10, below the bound molecule and every product on the surface that is given. No path to it is given, so the molecule may be held more firmly than these values and rates suggest."]}}}, "inhibitor_on_the_clean_surfaces": {"Ru(0001)": {"whole_molecule": {"held_by": "3 bonds between its C and the face's Ru and 1 bond between its N and the face's Ru", "shortest_distances_Å": {"its C to the face's Ru": 2.15, "its N to the face's Ru": 2.21}, "its_most_stretched_bond": "C–C, by 4%", "bader_charge_of_the_bound_molecule_e": -0.29, "binding_energy_eV": {"r²SCAN+rVV10": -3.48, "rev-vdW-DF2": -3.03, "optB88-vdW": -2.75, "spread": "0.73 eV (21%)"}, "vibrations": "calculated", "desorption": {"log10_prefactor_per_second_at_250_C": 19.0, "log10_rate_constant_per_second": {"r²SCAN+rVV10": [-22.2, -14.3, -8.9], "rev-vdW-DF2": [-16.8, -10.0, -5.3], "optB88-vdW": [-13.5, -7.2, -3.0], "spread": [8.7, 7.1, 5.9]}}}, "fastest_reaction_by_r²SCAN+rVV10_at_250_C": {"equation": "aniline → NHPh* + H*, by N–H scission", "doubts": ["Some of these results are doubtful; see the notes after them."], "sort": "scission of its N–H bond", "lengths_at_its_top_Å": {"N–H, parting": 1.45}, "bader_charge_of_the_gas's_atoms_at_its_end_e": -1.01, "reaction_energy_eV": {"r²SCAN+rVV10": -3.47, "rev-vdW-DF2": -3.03, "optB88-vdW": -2.73, "spread": "0.74 eV (21%)"}, "vibrations": "calculated and estimated", "log10_prefactor_per_second_at_250_C": 13.3, "notes_on_the_results": {"doubts": ["By r²SCAN+rVV10 at 250 °C its H could return within a second, so its rate holds only if that H is carried off.", "Its reaction energy is that of a lower form of the product, to which no way was calculated."]}}, "other_reactions": [{"equation": "aniline → C₆H₆N* + H*, by C–H scission", "r²SCAN+rVV10": {"reaction_energy_eV": -3.14}}]}, "nitrided HfO₂": {"cell": "1.06 nm², 128 atoms before the gas, 1×1 k-points and 540 eV", "whole_molecule": {"held_by": "1 bond between its N and the face's Hf and 1 hydrogen bond between its H and the face's O", "shortest_distances_Å": {"its N to the face's Hf": 2.55, "its H to the face's O": 2.04}, "bader_charge_of_the_bound_molecule_e": 0.04, "binding_energy_eV": {"r²SCAN+rVV10": -1.02, "rev-vdW-DF2": -0.82, "optB88-vdW": -0.99, "HSE06-D3(BJ)": -1.09, "ωB97M-V": -1.11, "spread": "0.29 eV (28%)"}, "vibrations": "calculated", "desorption": {"log10_prefactor_per_second_at_250_C": 17.8, "log10_rate_constant_per_second": {"r²SCAN+rVV10": [7.1, 9.2, 10.6], "rev-vdW-DF2": [9.5, 11.1, 12.1], "optB88-vdW": [7.5, 9.5, 10.8], "HSE06-D3(BJ)": [6.2, 8.5, 9.9], "ωB97M-V": [6.1, 8.3, 9.8], "spread": [3.4, 2.8]}}}, "fastest_reaction_by_r²SCAN+rVV10_at_250_C": {"equation": "NH₂* + aniline → NHPh* + NH₃", "doubts": ["Its top is the highest structure on the lowest way through all that DFT's search calculated, and may be no true saddle.", "Some of these results are doubtful; see the notes after them."], "sort": "condensation of its N–H with the face's N–H group", "lengths_at_its_top_Å": {"N–H, parting": 1.39, "H–N, forming": 1.23, "Hf–N, forming": 2.32}, "the_same_with_the_product_settled_to_a_lower_form_which_the_rates_do_not_use_eV": {"r²SCAN+rVV10": -0.03, "rev-vdW-DF2": 0.01, "optB88-vdW": -0.08, "HSE06-D3(BJ)": -0.16, "ωB97M-V": -0.08, "spread": "0.17 eV"}, "vibrations": "calculated", "log10_prefactor_per_second_at_250_C": 13.1, "notes_on_the_results": {"doubts": ["An approximate top stands in for its transition state, so its rate is rough."]}}, "other_reactions": [{"equation": "aniline → NHPh* + H*, by N–H scission", "r²SCAN+rVV10": {"reaction_energy_eV": -0.46}, "notes_on_the_results": {"doubts": ["At 250 °C its product mostly falls back."]}}]}}, "inhibitor_layers": {"Ru(0001)": {"form": "a layer of C₆H₆N from aniline, held by N–Ru and C–Ru bonds (aniline → C₆H₆N* + ½ H₂)", "molecules_in_the_cell": 3, "molecules_per_nm2": 1.9, "height_Å": 2.6, "bonds_to_the_face": {"N–Ru": {"for_each_molecule": 1.0, "mean_Å": 2.14}, "C–Ru": {"for_each_molecule": 4.7, "mean_Å": 2.28}}, "share_of_the_face_hidden_from_above": 0.74, "widest_opening_from_above_Å": 3.6, "widest_opening_with_one_missing_Å": 6.8, "energy_of_adding_the_first_eV": {"r²SCAN+rVV10": -2.85, "rev-vdW-DF2": -2.47, "optB88-vdW": -2.26, "spread": "0.59 eV (21%)"}, "loss_by_H₂": {"equation": "C₆H₆N* + H₂ → aniline + H*", "doubts": ["Some of these results are doubtful; see the notes after them."], "note": "In r²SCAN+rVV10 its top is crossed far faster than this, and the rate is set by the escape of what leaves.", "reaction_energy_with_the_by_product_adsorbed_eV": {"rev-vdW-DF2": -0.86, "optB88-vdW": -0.77}, "reaction_energy_with_the_by_product_in_the_gas_eV": {"r²SCAN+rVV10": 1.84, "rev-vdW-DF2": 1.58, "optB88-vdW": 1.45, "spread": "0.39 eV (21%)"}, "vibrations": "calculated", "log10_rate_per_molecule_per_second": {"r²SCAN+rVV10": [-14.5, -9.3, -6.3], "rev-vdW-DF2": [-10.7, -6.8, -4.2], "optB88-vdW": [-9.2, -5.6, -3.2], "spread": [5.3, 3.7, 3.1]}, "notes_on_the_results": {"doubts": ["The layer is crowded, in that its weakest molecule gains 0.5 eV less than a lone one in r²SCAN+rVV10. Any one molecule's loss can relieve that, so a fast loss may only thin the layer."]}}}, "nitrided HfO₂": {"form": "a layer of C₆H₆N from aniline, held by N–Hf bonds, in place of some of the face's NH₂ (aniline + NH₂* → C₆H₆N* + NH₃)", "molecules_in_the_cell": 4, "molecules_per_nm2": 3.8, "height_Å": 5.1, "bonds_to_the_face": {"N–Hf": {"for_each_molecule": 2.0, "mean_Å": 2.28}}, "share_of_the_face_hidden_from_above": 0.88, "widest_opening_from_above_Å": 0.9, "widest_opening_with_one_missing_Å": 4.9, "face's_protons_left_in_the_cell": {"O–H": 4}, "energy_of_adding_the_first_eV": {"r²SCAN+rVV10": -0.04, "rev-vdW-DF2": 0.01, "optB88-vdW": -0.08, "HSE06-D3(BJ)": -0.16, "ωB97M-V": -0.08, "spread": "0.17 eV"}, "loss_by_heat": {"equation": "C₆H₆N* + H* → aniline", "note": "In r²SCAN+rVV10 its top is crossed far faster than this, and the rate is set by the escape of what leaves.", "reaction_energy_with_the_by_product_adsorbed_eV": {"r²SCAN+rVV10": 0.03, "rev-vdW-DF2": -0.06, "optB88-vdW": -0.12, "HSE06-D3(BJ)": 0.1, "ωB97M-V": -0.03, "spread": "0.22 eV"}, "reaction_energy_with_the_by_product_in_the_gas_eV": {"r²SCAN+rVV10": 1.73, "rev-vdW-DF2": 1.43, "optB88-vdW": 1.64, "HSE06-D3(BJ)": 1.88, "ωB97M-V": 1.82, "spread": "0.45 eV (26%)"}, "vibrations": "calculated", "log10_rate_per_molecule_per_second": {"r²SCAN+rVV10": [-1.4, 4.8], "rev-vdW-DF2": [1.6, 4.7, 6.8], "optB88-vdW": [-1.7, 2.1, 4.6], "HSE06-D3(BJ)": [-3.1, 1.0, 3.7], "ωB97M-V": [-2.9, 1.1, 3.8]}}}}, "precursor_on_a_full_layer": {"Ru(0001)": {"cell": "1.57 nm², with 139 atoms in the slab and its layer, 2×2 k-points and a cutoff of 540 eV", "not_searched": ["No further reaction was searched, since in the learned potential the precursor reacts freely with the face itself."], "whole_molecule": {"held_by": "bonding of its C to the face's Ru, bonding of its Ru to the face's Ru, bonding of its O to the face's Ru and hydrogen bonding of its O to an inhibitor's H", "shortest_distances_Å": {"its C to the face's Ru": 1.94}, "height_of_its_Ru_above_the_undisturbed_layer's_highest_heavy_atom_Å": 0.1, "bader_charge_of_the_bound_molecule_e": -1.5, "binding_energy_eV": {"r²SCAN+rVV10": -3.82, "rev-vdW-DF2": -3.33, "optB88-vdW": -3.19, "spread": "0.63 eV (16%)"}, "vibrations": "estimated", "desorption": {"log10_prefactor_per_second_at_250_C": 20.4, "log10_rate_constant_per_second": {"r²SCAN+rVV10": [-24.7, -16.1, -10.2], "rev-vdW-DF2": [-18.9, -11.3, -6.3], "optB88-vdW": [-17.1, -9.9, -5.1], "spread": [7.6, 6.2, 5.1]}}}, "fastest_reaction_by_r²SCAN+rVV10_at_250_C": {"equation": "Ru(tmm)(CO)₃ → Ru(tmm)(CO)₂* + CO*", "doubts": ["Some of these results are doubtful; see the notes after them."], "sort": "scission of its Ru–CO bond", "lengths_at_its_top_Å": {"Ru–C, parting": 2.75}, "reaction_energy_eV": {"r²SCAN+rVV10": -4.05, "rev-vdW-DF2": -3.57, "optB88-vdW": -3.37, "spread": "0.68 eV (17%)"}, "vibrations": "estimated", "log10_prefactor_per_second_at_250_C": 12.9, "notes_on_the_results": {"doubts": ["By r²SCAN+rVV10 at 250 °C its product mostly falls back, so its rate rests on the assumed further step, and would be higher if that is quicker."]}}}, "nitrided HfO₂": {"note": "These take the layer as given, though r²SCAN+rVV10 doesn't show it to stay at 250 or 350 °C.", "cell": "1.06 nm², with 168 atoms in the slab and its layer, 1×1 k-points and a cutoff of 540 eV", "not_searched": ["The layer leaves no site for addition of the face's N–H to its tmm ligand and its Ru.", "No attack on the inhibitor was searched, since none of the usual sorts suits it and this precursor.", "The clean face's reaction O–H* + Ru(tmm)(CO)₃ → O–Ru(CO)₃(tmm·H)* wasn't searched here."], "whole_molecule": {"held_by": "no bond or hydrogen bond, going by distances", "shortest_distances_Å": {"its H to an inhibitor's H": 2.11}, "height_of_its_Ru_above_the_undisturbed_layer's_highest_heavy_atom_Å": 1.9, "bader_charge_of_the_bound_molecule_e": -0.03, "binding_energy_eV": {"r²SCAN+rVV10": -0.6, "rev-vdW-DF2": -0.44, "optB88-vdW": -0.72, "HSE06-D3(BJ)": -0.6, "ωB97M-V": -0.74, "spread": "0.30 eV (50%)"}, "vibrations": "estimated", "desorption": {"log10_prefactor_per_second_at_250_C": 17.6, "log10_rate_constant_per_second": {"r²SCAN+rVV10": [11.7, 12.8, "at once"], "rev-vdW-DF2": ["at once", "at once", "at once"], "optB88-vdW": [10.4, 11.8, 12.7], "HSE06-D3(BJ)": [11.7, 12.8, "at once"], "ωB97M-V": [10.1, 11.5, 12.5]}}}}}, "precursor_on_a_layer_with_one_molecule_missing": {"Ru(0001)": {"cell": "1.57 nm², with 126 atoms in the slab and its layer, 2×2 k-points and a cutoff of 540 eV", "not_searched": ["No further reaction was searched, since in the learned potential the precursor reacts freely with the face itself."], "whole_molecule": {"held_by": "bonding of its C to the face's Ru, bonding of its Ru to the face's Ru and bonding of its O to the face's Ru", "shortest_distances_Å": {"its C to the face's Ru": 1.94}, "height_of_its_Ru_above_the_undisturbed_layer's_highest_heavy_atom_Å": 0.1, "bader_charge_of_the_bound_molecule_e": -1.24, "binding_energy_eV": {"r²SCAN+rVV10": -4.12, "rev-vdW-DF2": -3.48, "optB88-vdW": -3.31, "spread": "0.81 eV (20%)"}, "vibrations": "estimated", "desorption": {"log10_prefactor_per_second_at_250_C": 18.9, "log10_rate_constant_per_second": {"r²SCAN+rVV10": [-30.0, -20.6, -14.3], "rev-vdW-DF2": [-22.3, -14.4, -9.1], "optB88-vdW": [-20.3, -12.8, -7.7], "spread": [9.7, 7.8, 6.6]}}}, "fastest_reaction_by_r²SCAN+rVV10_at_250_C": {"equation": "Ru(tmm)(CO)₃ → Ru(tmm)(CO)₂* + CO*", "doubts": ["Some of these results are doubtful; see the notes after them."], "sort": "scission of its Ru–CO bond", "lengths_at_its_top_Å": {"Ru–C, parting": 2.36}, "vibrations": "estimated", "log10_prefactor_per_second_at_250_C": 12.9, "notes_on_the_results": {"doubts": ["By r²SCAN+rVV10 at 250 °C its product mostly falls back, so its rate rests on the assumed further step, and would be higher if that is quicker, as when its parts move apart on the metal or one of them desorbs."]}}}, "nitrided HfO₂": {"note": "These take the layer as given, though r²SCAN+rVV10 doesn't show it to stay at 250 or 350 °C.", "cell": "1.06 nm², with 158 atoms in the slab and its layer, 1×1 k-points and a cutoff of 540 eV", "not_searched": ["No attack on the inhibitor was searched, since none of the usual sorts suits it and this precursor.", "The clean face's reaction O–H* + Ru(tmm)(CO)₃ → O–Ru(CO)₃(tmm·H)* wasn't searched here."], "whole_molecule": {"held_by": "no bond or hydrogen bond, going by distances", "shortest_distances_Å": {"its O to the face's Hf": 2.74}, "height_of_its_Ru_above_the_undisturbed_layer's_highest_heavy_atom_Å": -0.5, "bader_charge_of_the_bound_molecule_e": -0.03, "binding_energy_eV": {"r²SCAN+rVV10": -1.08, "rev-vdW-DF2": -0.83, "optB88-vdW": -1.21, "HSE06-D3(BJ)": -1.1, "ωB97M-V": -1.22, "spread": "0.39 eV (36%)"}, "vibrations": "estimated", "desorption": {"log10_prefactor_per_second_at_250_C": 17.6, "log10_rate_constant_per_second": {"r²SCAN+rVV10": [6.0, 8.2, 9.7], "rev-vdW-DF2": [9.0, 10.7, 11.7], "optB88-vdW": [4.4, 7.0, 8.6], "HSE06-D3(BJ)": [5.8, 8.1, 9.6], "ωB97M-V": [4.3, 6.9, 8.6], "spread": [4.7, 3.8, 3.1]}}}, "fastest_reaction_by_r²SCAN+rVV10_at_250_C": {"equation": "N–H* + Ru(tmm)(CO)₃ → N–Ru(CO)₃(tmm·H)*", "sort": "addition of the face's N–H to its tmm ligand and its Ru", "lengths_at_its_top_Å": {"N–H, parting": 1.24, "H–C, forming": 1.46, "Ru–N, forming": 2.27}, "vibrations": "estimated", "log10_prefactor_per_second_at_250_C": 10.9}}}, "comparison": {"about": "These are calculated steps on ideal slabs, and no forecast of whether or where a film grows, even where the methods agree. A rule that we built on such steps called 22 of 50 published cases of selective deposition rightly (44%), where always saying “no selectivity” gets 25. What follows comes from the same states as the rates above. The precursor's uptake is how often an empty site gains it for at least a second. Where the bound molecule stays that long, every collision is assumed to count, less any that a calculated saddle before that state turns back. Otherwise it's the collisions times the chance of its likeliest reaction that leaves its central atom there. It has a range where a product can fall back or carry that atom off, or where the whole molecule, if it ignored its neighbours, would fill most sites but leaves within a second, as the further step that uses that state up takes a second or no time. Where r²SCAN+rVV10 has a by-product leave within that second, its calculated exit is the further step, and gives no range. By our own criterion the inhibitor stays where a lone molecule takes the layer's form within 100 s at 100 Pa, and then can't return to the gas within a second. A form that loses an H to a metal, or an acidic one to a bare metallic nitride's N or a metal's adsorbed O (whose hop to the metal is assumed), stays instead unless it's over 0.2 eV uphill in free energy, with that H adsorbed or gone as H₂ at 0.1 Pa, and always where we lack the H's energy. The layer is then taken to be complete, unless heat removes one of its molecules, or takes one over the top of a scission on a metal (other than a β hydrogen's), within a second, which may only thin it, and the precursor then has no rate. Nor has it where a form that wouldn't last crosses such a top, or loses one of two fragments other than H, sooner than it returns to the gas. Otherwise, where no form stays the surface is taken to be clean, though a few molecules may still break there, and where only another form does, whose layer wasn't calculated, the precursor has no rate. A layer is full by our own cut-off on what a further molecule gains, and a missing molecule's site is as it was before the inhibitor came. Further bonds, cross-links and reactions of a molecule's leftover ligands are left out, and only a few sorts of loss were searched. A form that has given off a by-product is assumed not to return, though on a hydroxylated oxide it might, by taking a neighbouring OH's proton.", "the_inhibitor's_fate": {"Ru(0001)": {"note": "These leave out its decomposition, which has no calculated rate.", "r²SCAN+rVV10": ["stays unless it decomposes", "stays unless it decomposes", "stays unless it decomposes"], "rev-vdW-DF2": ["stays unless it decomposes", "stays unless it decomposes", "stays unless it decomposes"], "optB88-vdW": ["stays unless it decomposes", "stays unless it decomposes", "stays unless it decomposes"]}, "nitrided HfO₂": {"r²SCAN+rVV10": ["stays", "thins or decomposes", "thins or decomposes"], "rev-vdW-DF2": ["thins or decomposes", "thins or decomposes", "thins or decomposes"], "optB88-vdW": ["stays but takes a proton back", "thins or decomposes", "thins or decomposes"], "HSE06-D3(BJ)": ["stays", "thins or decomposes", "thins or decomposes"], "ωB97M-V": ["stays but takes a proton back", "thins or decomposes", "thins or decomposes"]}}, "log10_of_the_precursor's_uptake_on_Ru(0001)_over_that_on_nitrided HfO₂": {"without the inhibitor": {"r²SCAN+rVV10": ["14.9 to 16.3", "12.8 to 13.9", 12.3], "rev-vdW-DF2": ["17.4 to 19.1", "14.8 to 16.2", "13.0 to 14.1"], "optB88-vdW": [15.2, 13.1, 11.5], "spread": [3.9, 3.1, 2.6]}}, "at_250_C": {"the inhibitor": "By r²SCAN+rVV10, on Ru(0001) the inhibitor stays unless it decomposes, and on nitrided HfO₂ it thins or decomposes. On Ru(0001) one more molecule would still lower the free energy, by about 0.2 eV, so a real layer may be denser, and may block better. On Ru(0001) no rate is given for the layer's loss by heat. On nitrided HfO₂ the inhibitor's own barrier is rough, as its top is no saddle. On nitrided HfO₂ heat removes a better-held molecule of the layer in about 10^-2 s (C₆H₆N* + H* → aniline, +1.7 eV). What that leaves can differ from the calculated gap. The film's own surface is like Ru(0001), so in this model further doses of the inhibitor would fare on the film as they do there.", "without the inhibitor": "By r²SCAN+rVV10, on Ru(0001) the precursor binds by 4.2 eV and stays, and is assumed to be taken up at every collision, which is an upper limit, as any barrier on its way in is left out. On Ru(0001) its bound state already has a bond far longer than in the gas, and so is partly reacted. On nitrided HfO₂ the precursor is taken up by reacting (Ru(tmm)(CO)₃ → Ru(tmm)(CO)₂* + CO), at about 10^-10 s⁻¹, or at about 10^-9 s⁻¹ if the product of another path (N–H* + Ru(tmm)(CO)₃ → N–Ru(CO)₃(tmm·H)*), which can fall back, is used up at once. On nitrided HfO₂ that reaction may have an easier way than the one that is given, so the rate may be too low. On nitrided HfO₂ a reaction whose path wasn't found could be faster. Its calculated uptake is at least tenfold faster on Ru(0001) by all 3 methods."}}, "run_times": {"about": "Measured hours of all the calculations that this pair draws on, most of which other records share. A card is a GPU.", "programs": ["dft", "dft", "PET-MAD-S 1.6.0", "simple-dftd3 1.7"], "r²SCAN+rVV10": {"core_hours": 1536.92}, "rev-vdW-DF2": {"core_hours": 157.29}, "optB88-vdW": {"core_hours": 175.15}, "HSE06-D3(BJ)": {"core_hours": 243.4}, "ωB97M-V": {"core_hours": 546.53, "card_hours": 0.01}, "searches, and other runs": {"core_hours": 573.92, "card_hours": 0.36}}}